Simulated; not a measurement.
{"what": "The least recoil energy that knocks F off a surface, as in sputtering and in the ion step of plasma atomic layer etching", "surface": "Si₀.₅Ge₀.₅(100)-(2×1), with one H on each dimer atom, then modified (H replaced by F: 8 in the cell, or 6.5 per nm²)", "kick": "It's given to the F atom, along the outward normal.", "series": "Other records change the material, its ending, the modifier, its coverage, the kicked atoms or the angle.", "method": "Born–Oppenheimer molecular dynamics in plane-wave PAW DFT, with r²SCAN in VASP, a cutoff of 400 eV and no dipole correction. It has a shifted 2×2 mesh, Gaussian smearing of 0.08 eV, whose free energy it follows, and the PAW files F, Ge, H and Si.", "search": "The kicked atoms are given one common velocity, and the rest start still, at 0 K. Velocity Verlet moves them on VASP's forces, with no thermostat and a time step that keeps each move under about 0.1 Å. As bonds stretch, the electrons are solved again from spin-polarised starts, and a lower state is taken. A trial near the threshold then goes back to about where that state became the lower. The energy that it still gains is added to the outward motion of the kicked atoms and their ligands. A trial ends once the leading atom has turned back, or has come clear, with whatever it carries, by 2.5 Å more than the covalent radii's sum and at least 4 Å, or by 0.8 Å less once it's over the whole slab and pulled by under 0.2 eV/Å. One that does neither in 1.6 ps or 700 steps, or that nears the slab's next image, counts as not leaving. One that is clear counts as leaving if it has energy to spare. That is its kinetic energy along the normal, less the binding that remains and the numerical drift of the total energy, of which a hot molecule, or one with atoms that weren't kicked, is charged only its rise's share. The binding comes from the slab and the fragment calculated apart, each neutral and as it stands. Kicks are tried until one that takes it off and one that doesn't lie within 6%. That assumes that a stronger kick never does less, which can fail where the atom runs into others or can take them with it. Where that seemed likely, a weaker kick was tried too.", "limits": "This is one site and one direction, and counts only the first flight. What leaves is taken to be neutral, and the electrons stay in their lowest state that was found. Their total spin is free to change, which a real flight may be too quick for, and would then cost more. There are no vibrations, which would spread the threshold, and no spin–orbit coupling, which would lower it for a heavy open-shell atom. It isn't the ion energy at which sputtering begins, since an ion passes on only part of its energy, and that has to be turned outwards.", "check_against_measurements": "Three thresholds in r²SCAN were checked against electron-beam damage. A threshold's largest part is the energy to free an atom, which was checked by 24 elements' cohesive energies, without zero-point or spin–orbit terms. In r²SCAN those are a mean of 0.36 eV (6%) off, and the differences between elements 0.51 eV (25%), of which 94% have the right sign. The three thresholds meet the marks that were set beforehand, and those differences miss theirs, of 20%. Neither check has a surface of this sort, so it's unchecked.", "slab": "F₈Ge₂₈H₁₆Si₂₈, over 122 Å². The slab was cut from the bulk crystal, with 7 atomic layers and an H-capped back. The lowest 2 layers and their H are held. Of the surface before its modification: The alloy is one random arrangement, with each layer half Ge and every dimer Si–Ge, whereas Ge gathers at a real face. The modified layer is the lowest, in r²SCAN+rVV10 in our DFT code, of those that learned potentials proposed after 8,813 trial structures. A plasma leaves a layer that is less ordered, and often thicker. Its lattice is r²SCAN+rVV10's, from our DFT code. Its free atoms were relaxed in r²SCAN in VASP, to a largest force of 0.04 eV/Å.", "threshold_in_r²SCAN": {"eV": 4.69, "between_eV": [4.558, 4.745], "found": "where the spare energy vanishes, by interpolation", "the_F_leaves_just_above_it_as": "F₃Si"}, "the_kicked_atoms": {"about": "In r²SCAN, before the kick. Bonds are judged by distance, up to 1.25 times the covalent radii's sum, but none is counted between a compound's cations, and only one for an H on a non-metal. Bader's charges scatter by about 0.1 e between like atoms, and divide a bond between the host's own atoms unreliably.", "kicked_mass_Da": 19.0, "depth_of_the_F_under_the_highest_atom_Å": 0.0, "bonds_to_the_rest_Å": {"F–Si": [1.58]}, "Bader_charges_e": {"the_kicked_F": -0.83, "mean_of_the_atoms_that_hold_it": {"Si": 2.53}}, "the_slab's_gap_on_these_k_points_eV": 0.48}, "frozen_removal_energy": {"about": "The energy to take the kicked atoms far away with every atom frozen, theirs and the slab's, as single points on the r²SCAN structure. The slab and the free atoms are each neutral, and each the lowest that a few starting spins led to. The other methods start from r²SCAN's electronic states, and only rVV10 has long-range dispersion. Nothing relaxes, so it's more than a desorption energy.", "eV": {"r²SCAN": 6.68, "r²SCAN+rVV10": 6.71, "PBEsol": 6.95, "RPBE": 6.33, "HSE06": 6.54}, "the_methods": "agree that it costs energy", "spread_eV": 0.62, "spread_%_of_r²SCAN's": 9.3, "moments_in_r²SCAN_μB": {"free F": 1, "the slab that is left": 1.0}}, "trials_in_r²SCAN": [{"kick_eV": 3.874, "outcome": "the F turned back", "after_fs": 117, "steps_calculated": 44, "highest_rise_Å": 1.75, "gained_by_changes_of_spin_state_eV": 0.03, "drift_of_the_total_energy_%_of_the_kick": 4.0}, {"kick_eV": 4.558, "outcome": "F₃Si comes clear, but would fall back", "after_fs": 156, "steps_calculated": 59, "highest_rise_Å": 2.09, "binding_that_remains_eV": 0.11, "spare_eV": -0.09, "gained_by_changes_of_spin_state_eV": 0.02, "drift_of_the_total_energy_%_of_the_kick": 5.2}, {"kick_eV": 4.745, "outcome": "F₃Si leaves", "after_fs": 126, "steps_calculated": 51, "highest_rise_Å": 2.1, "binding_that_remains_eV": 0.11, "spare_eV": 0.03, "gained_by_changes_of_spin_state_eV": 0.03, "drift_of_the_total_energy_%_of_the_kick": 4.1}, {"kick_eV": 4.939, "outcome": "F₃Si leaves", "after_fs": 119, "steps_calculated": 51, "highest_rise_Å": 2.12, "binding_that_remains_eV": 0.11, "spare_eV": 0.13, "gained_by_changes_of_spin_state_eV": 0.02, "drift_of_the_total_energy_%_of_the_kick": 3.3}, {"kick_eV": 5.352, "outcome": "F₃Si leaves", "after_fs": 113, "steps_calculated": 49, "highest_rise_Å": 2.15, "binding_that_remains_eV": 0.08, "spare_eV": 0.29, "gained_by_changes_of_spin_state_eV": 0.01, "drift_of_the_total_energy_%_of_the_kick": 3.1}, {"kick_eV": 6.285, "outcome": "F₃Si leaves", "after_fs": 93, "steps_calculated": 46, "highest_rise_Å": 2.21, "kinetic_energy_along_the_normal_eV": 0.73, "binding_that_remains_eV": 0.09, "spare_eV": 0.57, "gained_by_changes_of_spin_state_eV": 0.03, "drift_of_the_total_energy_%_of_the_kick": 1.8}, {"kick_eV": 7.786, "outcome": "F₃Si leaves", "after_fs": 77, "steps_calculated": 46, "highest_rise_Å": 2.33, "kinetic_energy_along_the_normal_eV": 1.04, "binding_that_remains_eV": 0.07, "spare_eV": 0.92, "gained_by_changes_of_spin_state_eV": 0.01, "drift_of_the_total_energy_%_of_the_kick": 1.3}, {"kick_eV": 8.666, "outcome": "F₃Si leaves", "after_fs": 84, "steps_calculated": 47, "highest_rise_Å": 3.01, "kinetic_energy_along_the_normal_eV": 1.2, "binding_that_remains_eV": 0.13, "spare_eV": 0.99, "gained_by_changes_of_spin_state_eV": 0.02, "drift_of_the_total_energy_%_of_the_kick": 1.2}, {"kick_eV": 9.143, "outcome": "F₃Si leaves, and is so stretched that it may come apart", "after_fs": 89, "steps_calculated": 60, "highest_rise_Å": 3.87, "kinetic_energy_along_the_normal_eV": 1.34, "binding_that_remains_eV": 0.45, "spare_eV": 0.83, "gained_by_changes_of_spin_state_eV": 0.03, "drift_of_the_total_energy_%_of_the_kick": 0.9}, {"kick_eV": 9.646, "outcome": "F leaves", "after_fs": 72, "steps_calculated": 54, "highest_rise_Å": 3.99, "kinetic_energy_along_the_normal_eV": 1.26, "binding_that_remains_eV": 0.61, "spare_eV": 0.62, "gained_by_changes_of_spin_state_eV": 0.03, "drift_of_the_total_energy_%_of_the_kick": 0.4}], "the_slowest_flight_that_left": {"about": "In r²SCAN, after the kick of 4.745 eV. The rise, the kinetic energy and the pull are along the normal, for the centre of mass of the kicked atoms with any ligands that hung on them, less any that have broken away. Their moment is that within the PAW spheres, which hold only part of it.", "columns": ["fs", "rise_Å", "kinetic_energy_eV", "the_cell's_potential_energy_eV", "pull_back_eV_per_Å", "moment_μB"], "rows": [[8.13, 0.53, 3.43, 1.16, 3.83, 0.0], [18.5, 1.03, 1.36, 2.27, 4.32, 0.0], [51.68, 1.54, 1.12, 2.51, -0.16, 0.04], [102.69, 2.01, 0.3, 3.9, 3.15, 0.05]], "hardest_pull_eV_per_Å": 4.58, "at_a_rise_of_Å": 1.29, "as_F₃Si_comes_clear": {"angle_from_the_normal_deg": 24, "kinetic_energy_of_its_sideways_motion_eV": 0.04, "kinetic_energy_of_its_rotation_and_vibration_eV": 0.69, "kinetic_energy_of_the_slab_eV": 0.09, "largest_move_of_an_atom_of_the_slab_Å": 0.23}}, "least_energy_of_a_particle_that_could_give_the_kick": {"about": "By the kinematics of one elastic head-on collision, from the r²SCAN threshold. They hold only for one direct hit from behind the atom, as by an electron that has crossed a thin foil, and aren't thresholds for a plasma's ions.", "an_ion_eV": {"He": 8.17, "Ne": 4.7, "Ar": 5.37, "Kr": 7.79, "Xe": 10.6}, "an_electron_keV": 39.2}, "tests_of_the_method": {"The frozen removal energy in r²SCAN on a Γ-centred 3×3 mesh": {"eV": 6.68, "difference_eV": 0.0, "difference_%": 0.0}}, "structure": {"about": "In Å, with atoms counted from 0.", "cell": [[11.067, 0.0, 0.0], [0.0, 11.067, 0.0], [0.0, 0.0, 26.4]], "symbols": ["Si", "Si", "Ge", "Si", "Ge", "Si", "Ge", "Ge", "Ge", "Si", "Ge", "Si", "Si", "Si", "Ge", "Ge", "H", "H", "H", "H", "H", "H", "H", "H", "H", "H", "H", "H", "H", "H", "H", "H", "Si", "Ge", "Ge", "Si", "Ge", "Si", "Si", "Ge", "Si", "Ge", "Si", "Ge", "Si", "Ge", "Ge", "Si", "Ge", "Si", "Si", "Ge", "Si", "Ge", "Ge", "Si", "Si", "Ge", "Ge", "Ge", "Si", "Si", "Si", "Ge", "Si", "F", "F", "F", "F", "F", "Ge", "Si", "Si", "Ge", "Ge", "Si", "Ge", "F", "F", "F"], "positions": [[8.3, 5.533, 2.959], [0.0, 8.3, 2.959], [8.3, 0.0, 2.959], [0.0, 2.767, 2.959], [2.767, 5.533, 2.959], [5.533, 8.3, 2.959], [2.767, 0.0, 2.959], [5.533, 2.767, 2.959], [9.683, 4.15, 4.343], [1.383, 6.917, 4.343], [9.683, 9.683, 4.343], [1.383, 1.383, 4.343], [4.15, 4.15, 4.343], [6.917, 6.917, 4.343], [4.15, 9.683, 4.343], [6.917, 1.383, 4.343], [7.483, 4.721, 2.046], [9.133, 6.326, 2.044], [0.831, 9.102, 2.049], [10.237, 7.505, 2.044], [7.467, 10.225, 2.018], [9.121, 0.841, 2.006], [10.257, 1.954, 2.036], [0.807, 3.582, 2.037], [3.584, 6.371, 2.0], [1.93, 4.685, 2.029], [6.342, 9.119, 2.042], [4.724, 7.488, 2.036], [1.928, 10.234, 2.017], [3.598, 0.842, 2.015], [6.372, 3.599, 2.017], [4.704, 1.916, 2.021], [0.045, 5.532, 5.702], [2.759, 8.28, 5.752], [11.08, 0.034, 5.771], [2.729, 2.788, 5.685], [5.523, 5.539, 5.729], [8.267, 8.301, 5.69], [5.546, 11.047, 5.714], [8.316, 2.741, 5.806], [1.382, 4.146, 7.095], [4.167, 6.926, 7.235], [1.372, 9.656, 7.097], [4.083, 1.315, 7.038], [6.916, 4.183, 7.095], [9.678, 6.923, 7.024], [6.918, 9.687, 7.15], [9.728, 1.399, 7.219], [2.611, 5.591, 8.602], [5.612, 8.288, 8.63], [2.764, 10.935, 8.462], [5.505, 2.731, 8.419], [8.277, 5.566, 8.387], [11.046, 8.327, 8.5], [8.373, 11.056, 8.621], [0.049, 2.803, 8.519], [4.282, 9.774, 9.903], [6.982, 1.514, 9.953], [9.714, 4.282, 9.857], [-0.551, 6.431, 10.712], [9.667, 9.574, 9.991], [1.438, 1.332, 9.771], [5.167, 0.53, 11.08], [1.625, 7.295, 10.127], [0.019, 11.062, 11.119], [9.936, 3.263, 13.742], [5.334, 0.2, 12.643], [0.887, 10.343, 12.253], [-0.908, 12.128, 11.903], [8.097, 1.461, 13.867], [4.228, 4.313, 9.926], [7.129, 6.961, 9.895], [6.16, 5.184, 11.076], [8.672, 7.948, 11.574], [7.859, 3.422, 11.195], [8.409, 2.954, 13.448], [3.423, 2.232, 10.773], [7.578, 3.884, 14.426], [5.722, 5.547, 12.585], [3.672, 9.007, 11.199]], "held_atoms": [0, 1, 2, 3, 4, 5, 6, 7, 8, 9, 10, 11, 12, 13, 14, 15, 16, 17, 18, 19, 20, 21, 22, 23, 24, 25, 26, 27, 28, 29, 30, 31], "kicked_atoms": [77], "direction_of_the_kick": [0, 0, 1], "moves_of_over_0.2_Å_by_the_end_of_the_trial_at_4.745_eV": {"F 65": [-0.31, 0.6, 0.69], "F 69": [-0.49, 0.19, 0.49], "Ge 74": [-0.05, 0.08, 0.18], "Si 75": [-0.03, -0.02, 1.87], "F 77": [1.55, -1.67, 1.99], "F 78": [-0.16, 0.15, 0.05]}}, "run_times": ["r²SCAN relaxation in VASP (80 atoms): 1,202 s on 32 vCPUs (Intel Xeon).", "single point in VASP (r²SCAN), 13 runs (76 to 80 atoms): 91 to 609 s each on 32 vCPUs (AMD EPYC, Intel Xeon).", "single points of a free atom or molecule in VASP, in several spin states (r²SCAN), 9 runs (1 to 4 atoms): 45 to 115 s each on 16 vCPUs (AMD EPYC, Intel Xeon).", "a leg of a r²SCAN trajectory in VASP, 20 runs (80 atoms): 1,801 to 5,062 s each on 32 vCPUs (AMD EPYC, Intel Xeon).", "single points in VASP (r²SCAN, r²SCAN+rVV10, PBEsol, RPBE), 2 runs (79 to 80 atoms): 193 to 308 s each on 32 vCPUs (AMD EPYC).", "single points of a free atom or molecule in VASP, in several spin states (r²SCAN, r²SCAN+rVV10, PBEsol, RPBE) (1 atoms): 59 s on 16 vCPUs (AMD EPYC).", "r²SCAN single point in VASP, with Bader's charges by critic2 (80 atoms): 167 s on 32 vCPUs (AMD EPYC).", "single points in VASP (r²SCAN, HSE06), 2 runs (79 to 80 atoms): 1,009 to 2,244 s each on 32 vCPUs (AMD EPYC, Intel Xeon).", "single points of a free atom or molecule in VASP, in several spin states (r²SCAN, HSE06) (1 atoms): 47 s on 16 vCPUs (AMD EPYC)."]}